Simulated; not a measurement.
{"property": "binding energies and charge levels of a defect pair", "host": "diamond", "formula": "C", "space_group": "Fd-3m", "defect": "Be on a site of C next to O on a site of C", "symbol": "Be_C–O_C", "method": "The defects' values and the gaps are calculated by DFT, and not measured. The main ones are the hybrid HSE06's, with r²SCAN's beside them where those were obtained. The program is the DFT code, a plane-wave PAW code, at 420 eV, with one mean-value k-point in each supercell. In every functional the cell is held at r²SCAN's lattice, and the host's sites and the distances between them are r²SCAN's. At each charge r²SCAN relaxed many starts in the small cell (sites, bonds made or broken, spins and random moves), and the best of those in the main cell. HSE06 then relaxed the best few at the charges that might be stable, with further starts where a carrier might settle on one atom. In the main cell the lowest states' energies add r²SCAN's change from that k-point to a 2×2×2 mesh. Charged cells have Kumagai and Oba's correction (Phys. Rev. B 89, 195205), by our own code, with the static permittivity. Band edges are the perfect crystal's in the same functional, a hybrid's from a coarse mesh plus r²SCAN's change to a fine one, and they aren't shifted to the measured gap. As a check of the size, r²SCAN's lowest structures were relaxed again in the large cell. There is no spin–orbit coupling, dispersion term or vibrational energy. Each run's spin is collinear and fixed. Open shells with no net spin were tried only on dangling bonds in a covalent crystal, or where some moments had turned over by themselves. Holes on separate anions were mostly tried only with parallel spins, so their net spin is undecided.", "known_error": "Against 60 measured levels of pairs, most of them in Si and none a deep one in an oxide, this method's HSE06 missed by 0.09 eV on average and by at most 0.42, so close levels or spins may be in the wrong order, and 14 of the 60 came out metastable or at or beyond a band's edge. Against 18 measured binding energies HSE06 missed by 0.21 eV on average and by at most 0.74, nearly always binding too strongly. Other functionals' values weren't checked against measurements. Levels in wide-gap oxides and nitrides are probably less sure, since they move with the share of exact exchange. The large cell moved about 95% of r²SCAN's levels and bindings by 0.09 eV or less, though it tends to move a layered host's further. Searching 61 defects again, with three times the random moves, found a lower state in HSE06 for 5 of them, by 0.2 to 0.5 eV, and at 7 of 183 stable charges.", "definitions": "The two parts are nearest neighbours of their kinds of site, and an interstitial lies beside its partner or on an atom beside it. A binding energy is the separate parts' energy less the pair's, so it's positive where they attract. At a fixed charge the parts share it in the cheapest way that their counted states allow, which may leave a hole (h⁺) or an electron (e⁻) to the crystal. At a given Fermi level each has its own stable charge, and electrons come and go at that level. A neutral defect is the lowest of its neutral state and its charged ones with their carriers given to the crystal, at the band's edge or self-trapped. Each charge has the lowest sites, shape and spin that were found for it, so a level may join states on unlike sites. Levels are thermodynamic. Stable charges, structures and unlabelled values are HSE06's. A level at or just beyond an edge is of a localised state, and may lie inside the real gap, above all where HSE06's is too narrow. Another functional's values are for the same charges, from its own valence band, and may lie outside its own gap. They're left out where no such state was obtained in it, or its lowest isn't counted. A state isn't counted if a carrier has over 30% of its weight spread on the far half of the atoms, so shallow, hydrogen-like levels are missing, and such a donor or acceptor shows as charged across the gap. Nor is one in which the host breaks down at an extreme charge, by joining its anions with more holes than the parts bring or by further atoms leaving their sites, though most that have a milder charge's shape do count, as do most pairs with v_O at +2. Such states weren't searched in full. A state's energy is its cell's less the perfect cell's, with its electrons exchanged at the valence band's top and no reservoir for its atoms. Its nearest atoms are in Å from its middle. An atom's moment is the spin in its share of the cell, which can be a neighbour's dangling bond's. A small v is a vacancy.", "notes_with_values_in_HSE06_unless_they_name_another_method": ["Some of these results are doubtful; see the notes after them."], "band_gap_eV": {"HSE06": 5.3, "r2SCAN": 4.36}, "binding_energies": {"at_fixed_charge": [{"reaction": "Be_C(0) + O_C(+1) → Be_C–O_C(+1)", "binding_eV": {"HSE06": 4.76, "r2SCAN": 4.54, "r2SCAN_in_the_large_cell": 4.5}}, {"reaction": "Be_C(-1) + O_C(+1) → Be_C–O_C(0)", "binding_eV": {"HSE06": 5.43, "r2SCAN": 5.18, "r2SCAN_in_the_large_cell": 5.15}}, {"reaction": "Be_C(-1) + O_C(0) → Be_C–O_C(-1)", "binding_eV": {"HSE06": 5.24, "r2SCAN": 5.0, "r2SCAN_in_the_large_cell": 4.97}}, {"reaction": "Be_C(-2) + O_C(0) → Be_C–O_C(-2)", "binding_eV": {"HSE06": 2.93, "r2SCAN": 2.79, "r2SCAN_in_the_large_cell": 2.79}}], "by_fermi_level_in_HSE06": [{"fermi_level": "the valence band's top", "reaction": "Be_C(+1) + O_C(+2) + 2 e⁻ → Be_C–O_C(+1)", "binding_eV": {"HSE06": 4.34}}, {"fermi_level": "mid-gap", "reaction": "Be_C(-2) + O_C(0) → Be_C–O_C(-1) + e⁻", "binding_eV": {"HSE06": 4.83}}, {"fermi_level": "the conduction band's bottom", "reaction": "Be_C(-2) + O_C(-2) → Be_C–O_C(-2) + 2 e⁻", "binding_eV": {"HSE06": 1.61}}], "between_neutral_defects_in_HSE06": {"binding_eV": {"HSE06": 6.43}, "with_their_carriers_in_the_crystal": []}, "further_apart_in_r2SCAN": {"charge": 0, "about": "Some pairings beyond nearest neighbours, on the nearest pair's kinds of site, each relaxed once at its spin, with no search. A negative energy means that it's bound more strongly.", "pairings": [{"sites_apart_Å": 2.52, "energy_above_the_nearest_pair_eV": {"r2SCAN": 3.34}}, {"sites_apart_Å": 2.95, "energy_above_the_nearest_pair_eV": {"r2SCAN": 3.48}}, {"sites_apart_Å": 3.56, "energy_above_the_nearest_pair_eV": {"r2SCAN": 4.41}}]}}, "stable_charges_in_HSE06": [1, 0, -1, -2], "charge_transition_levels": [{"transition": "(+1/0)", "above_valence_band_eV": {"HSE06": 0.4, "r2SCAN": 0.08, "r2SCAN_in_the_large_cell": 0.08}, "below_conduction_band_in_HSE06_eV": 4.9}, {"transition": "(0/-1)", "above_valence_band_eV": {"HSE06": 2.26, "r2SCAN": 1.7, "r2SCAN_in_the_large_cell": 1.68}, "below_conduction_band_in_HSE06_eV": 3.05}, {"transition": "(-1/-2)", "above_valence_band_eV": {"HSE06": 4.55, "r2SCAN": 4.03, "r2SCAN_in_the_large_cell": 4.03}, "below_conduction_band_in_HSE06_eV": 0.75}], "parts_alone": {"Be_C": {"stable_charges_in_HSE06": [1, 0, -1, -2], "charge_transition_levels": [{"transition": "(+1/0)", "above_valence_band_eV": {"HSE06": 0.09, "r2SCAN": -0.14, "r2SCAN_in_the_large_cell": -0.05}, "below_conduction_band_in_HSE06_eV": 5.21}, {"transition": "(0/-1)", "above_valence_band_eV": {"HSE06": 1.07, "r2SCAN": 0.73, "r2SCAN_in_the_large_cell": 0.73}, "below_conduction_band_in_HSE06_eV": 4.23}, {"transition": "(-1/-2)", "above_valence_band_eV": {"HSE06": 2.24, "r2SCAN": 1.82, "r2SCAN_in_the_large_cell": 1.84}, "below_conduction_band_in_HSE06_eV": 3.07}]}, "O_C": {"stable_charges_in_HSE06": [2, 1, 0, -1, -2], "charge_transition_levels": [{"transition": "(+2/+1)", "above_valence_band_eV": {"HSE06": 0.33, "r2SCAN": -0.09, "r2SCAN_in_the_large_cell": -0.11}, "below_conduction_band_in_HSE06_eV": 4.97}, {"transition": "(+1/0)", "above_valence_band_eV": {"HSE06": 2.07, "r2SCAN": 1.52, "r2SCAN_in_the_large_cell": 1.51}, "below_conduction_band_in_HSE06_eV": 3.23}, {"transition": "(0/-1)", "above_valence_band_eV": {"HSE06": 4.11, "r2SCAN": 3.53, "r2SCAN_in_the_large_cell": 3.51}, "below_conduction_band_in_HSE06_eV": 1.19}, {"transition": "(-1/-2)", "above_valence_band_eV": {"HSE06": 5.18, "r2SCAN": 4.61, "r2SCAN_in_the_large_cell": 4.56}, "below_conduction_band_in_HSE06_eV": 0.12}]}}, "states": [{"method": "HSE06, with r²SCAN's change to the finer mesh in its energy", "charge": 2, "stable_for_fermi_levels_eV": null, "net_spin_μB": 2, "structure": "One Be lies on a 4-fold site of C, with 1 O at 1.58 Å and 3 C at 1.70 to 1.72 Å. One O lies on a 4-fold site of C, with 1 Be at 1.58 Å and 3 C at 1.61 Å. Those two atoms are 1.58 Å apart. Its largest moments, in μB, are 0.30 on C, 0.26 on Be, 0.26 on C and 0.26 on C.", "energy_eV": {"HSE06": -150.877}, "of_which_Kumagai_Oba_correction_eV": 1.076}, {"method": "HSE06, with r²SCAN's change to the finer mesh in its energy", "charge": 1, "stable_for_fermi_levels_eV": [0.0, 0.4], "net_spin_μB": 1, "structure": "One O lies on a 4-fold site of C, with 3 C at 1.59 to 1.62 Å and 1 Be at 1.63 Å. One Be lies on a 4-fold site of C, with 1 O at 1.63 Å and 3 C at 1.63 to 1.77 Å. Those two atoms are 1.63 Å apart. Its largest moments, in μB, are 0.37 on C and 0.13 on Be.", "energy_eV": {"HSE06": -151.446}, "of_which_Kumagai_Oba_correction_eV": 0.273, "nearest_atoms": ["O -0.45 0.45 -0.50", "Be 0.45 -0.45 0.50", "C -1.34 -0.54 -1.37", "C 0.54 1.34 -1.37", "C -1.34 1.34 0.51", "C 1.47 0.46 1.39", "C -0.46 -1.47 1.39", "C 1.48 -1.48 -0.50"]}, {"method": "HSE06, with r²SCAN's change to the finer mesh in its energy", "charge": 0, "stable_for_fermi_levels_eV": [0.4, 2.26], "net_spin_μB": 0, "structure": "One Be lies on a 4-fold site of C, with 3 C at 1.63 Å and 1 O at 1.70 Å. One O lies on a 4-fold site of C, with 3 C at 1.58 Å and 1 Be at 1.70 Å. Those two atoms are 1.70 Å apart.", "energy_eV": {"HSE06": -151.046}, "of_which_Kumagai_Oba_correction_eV": 0, "nearest_atoms": ["Be 0.49 -0.49 0.49", "O -0.49 0.49 -0.49", "C 0.50 1.36 -1.36", "C -1.36 -0.50 -1.36", "C -1.36 1.36 0.51", "C -0.49 -1.41 1.41", "C 1.41 0.49 1.41", "C 1.41 -1.41 -0.49"]}, {"method": "HSE06, with r²SCAN's change to the finer mesh in its energy", "charge": -1, "stable_for_fermi_levels_eV": [2.26, 4.55], "net_spin_μB": 1, "structure": "One O lies on a 4-fold site of C, with 2 C at 1.44 Å and 1 Be at 1.62 Å. One Be lies on a 4-fold site of C, with 1 O at 1.62 Å and 3 C at 1.64 to 1.65 Å. Those two atoms are 1.62 Å apart. Its largest moments, in μB, are 0.66 on C and 0.10 on O.", "energy_eV": {"HSE06": -148.791}, "of_which_Kumagai_Oba_correction_eV": 0.33, "nearest_atoms": ["O -0.41 0.57 -0.41", "Be 0.41 -0.57 0.41", "C 0.43 1.27 -1.35", "C -1.35 1.27 0.43", "C 1.36 0.37 1.36", "C -0.56 -1.53 1.34", "C 1.34 -1.53 -0.56", "C -1.53 -0.77 -1.53"]}, {"method": "HSE06, with r²SCAN's change to the finer mesh in its energy", "charge": -2, "stable_for_fermi_levels_eV": [4.55, 5.3], "net_spin_μB": 0, "structure": "One Be lies on a 4-fold site of C, with 1 O at 1.59 Å and 3 C at 1.65 to 1.66 Å. One O lies 0.41 Å from a 4-fold site of C, with 2 C at 1.41 to 1.42 Å and 1 Be at 1.59 Å. Those two atoms are 1.59 Å apart.", "energy_eV": {"HSE06": -144.237}, "of_which_Kumagai_Oba_correction_eV": 1.243, "nearest_atoms": ["Be 0.37 -0.60 0.37", "O -0.37 0.60 -0.37", "C 0.40 1.24 -1.37", "C -1.37 1.24 0.40", "C -0.59 -1.57 1.30", "C 1.30 -1.57 -0.59", "C 1.33 0.33 1.33"]}, {"method": "HSE06, with r²SCAN's change to the finer mesh in its energy", "charge": -3, "stable_for_fermi_levels_eV": null, "net_spin_μB": 1, "structure": "One Be lies on a 4-fold site of C, with 1 O at 1.51 Å and 3 C at 1.65 to 1.68 Å. One O lies 0.40 Å from a 4-fold site of C, with 1 C at 1.30 Å and 1 Be at 1.51 Å. Those two atoms are 1.51 Å apart. Its largest moments, in μB, are 0.56 on C and 0.16 on O.", "energy_eV": {"HSE06": -138.145}, "of_which_Kumagai_Oba_correction_eV": 2.784}], "search": {"charges_tried": [-4, -3, -2, -1, 0, 1, 2, 3, 4], "r2SCAN_relaxations_in_the_small_cell": 332, "r2SCAN_relaxations_in_the_main_cell": 22, "HSE06_relaxations": 9}, "host_crystal": {"lattice": "relaxed in r²SCAN", "primitive_cell_Å": ["0.0000 1.7800 -1.7800", "-1.7800 -1.7800 0.0000", "0.0000 1.7800 1.7800"], "atoms_Å": ["C -1.3350 0.4450 -1.3350", "C -0.4450 1.3350 1.3350"], "static_permittivity_in_r2SCAN_xx_yy_zz": [5.8, 5.8, 5.8], "supercells": {"small": {"atoms": 96, "nearest_image_Å": 8.7}, "main": {"atoms": 216, "nearest_image_Å": 10.7, "matrix": [[-3, 0, 3], [-3, 0, -3], [-3, -6, -3]], "k_point": [0.23, -0.23, -0.25]}, "large": {"atoms": 512, "nearest_image_Å": 14.2}}}, "notes_on_the_results": {"notes_with_values_in_HSE06_unless_they_name_another_method": ["Be_C(0) has another spin within 0.1 eV, so its spin is undecided.", "O_C(0) has another spin within 0.1 eV, so its spin is undecided."]}, "run_times": ["search of many r²SCAN relaxations, four at a time, in the small cell, 13 runs (96 atoms): 337 to 663 s each on 16 vCPUs (AMD EPYC).", "r²SCAN relaxation, in the main cell, 26 runs: 29 to 118 s each on 8 vCPUs (AMD EPYC).", "HSE06 band edges, in the primitive cell (2 atoms): 8 s on 32 vCPUs (AMD EPYC).", "r²SCAN band edges, in the primitive cell, 2 runs (2 atoms): 6 to 27 s each on 32 vCPUs (AMD EPYC).", "HSE06 relaxation, in the main cell, 10 runs: 4 to 12 s each on one H100.", "r²SCAN single point, in the main cell on 2×2×2 k-points, 19 runs: 36 to 176 s each on 16 vCPUs (AMD EPYC, Intel Xeon).", "r²SCAN single point, in the main cell, 7 runs: 22 to 49 s each on 8 vCPUs (AMD EPYC, Intel Xeon).", "r²SCAN relaxation, in the large cell: 44 s on 32 vCPUs (AMD EPYC).", "r²SCAN relaxation, in the large cell, 4 runs: 5 to 9 s each on one H100."]}